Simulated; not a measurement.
{"formula": "BaMgF6", "space_group": "C2/m", "property": "electronic permittivity and Born charges", "method": {"name": "HSE06 perturbation theory, with the ions held, on the structure from r²SCAN, in its magnetic order", "program": "dft", "known_error": "In our tests of HSE06 on 15 magnetic insulators, beside four in which it gave no value or didn't finish, the electronic permittivity was typically 6% from the measured one, and no crystal's mean error was much over 10%, except in two compounds of Eu, whose values were 20 and 51% too high."}, "notes": ["The indices and the reflectance, at normal incidence, hold well below the gap and above the vibrations, and the polarisability is by Clausius and Mossotti's relation. A single permittivity is a mean over directions, and the single index and the reflectance follow from the mean electronic permittivity. The principal indices are listed lowest first, and the birefringence is their spread.", "Tensors have x along a and y in the plane of a and b, and a Born tensor is that of the atom at its site's listed position, with a row for each direction of the field. An element's sites are numbered in the structure's order.", "The structure's stability wasn't tested in HSE06.", "The remaining notes are on the crystal's structure and ground state.", "Where the moments lie on non-metals, the gap in r²SCAN can be far narrower than a hybrid functional's.", "r²SCAN can choose the wrong magnetic order, or give one to a crystal that really has none."], "caution": "The crystal's structure or ground state is in some doubt; see the notes after the results.", "structure": {"cell": {"a": 6.707, "b": 8.022, "c": 4.368, "beta": 96.75}, "sites": [["Ba", "2a", 0, 0, 0], ["Mg", "2d", 0, 0.5, 0.5], ["F", "4i", 0.2215, 0, 0.5463], ["F", "8j", 0.0841, 0.3276, 0.8299]], "relaxed_in": "r²SCAN", "starting_structure": "a calculated one from the Alexandria database"}, "values": {"electronic_permittivity": 2.68, "refractive_index": 1.64, "principal_refractive_indices": [1.414, 1.438, 1.993], "birefringence": 0.58, "reflectance_below_the_gap": 0.058, "electronic_polarisability_Å3_per_formula_unit": 10.0, "electronic_permittivity_tensor": [[2.84, 0, -0.98], [0, 2.07, 0], [-0.98, 0, 3.13]], "born_charges_e": [{"site": "Ba", "mean": 2.61, "tensor": [[2.87, 0, 0.23], [0, 2.48, 0], [-0.55, 0, 2.46]]}, {"site": "Mg", "mean": 2.14, "tensor": [[1.44, 0, -0.93], [0, 1.86, 0], [0.83, 0, 3.13]]}, {"site": "F1", "mean": -1.32, "tensor": [[-1.46, 0, 0.39], [0, -0.82, 0], [0.31, 0, -1.68]]}, {"site": "F2", "mean": -0.53, "tensor": [[-0.35, -0.02, -0.02], [0.02, -0.68, 0.05], [-0.23, 0.1, -0.56]]}]}, "ground_state": {"method": "r²SCAN", "program": "dft", "energy_above_hull_meV_per_atom": 87, "magnetic_order": "ferromagnetic", "kind_of_order_is_decided_in_this_method": false}, "notes_on_the_results": {"notes": ["The remaining notes are on the crystal's structure and ground state.", "The magnetic order is undecided, since the lowest states are too close to rank with confidence.", "The gap depends on the order: in r²SCAN and on the same k-points, another state, with opposed spins and no net moment, has a gap that is 0.15 eV wider."]}, "run_times": {"this_property": ["HSE06 single point (8 atoms, 36 k-points, spin-polarised): 16 s on 16 vCPUs (Intel Xeon).", "HSE06 DFPT permittivity and Born charges with their ground state (8 atoms, 36 k-points, further k-points of its own for the field's response, spin-polarised): 3.6 min on 16 vCPUs (Intel Xeon).", "Together these used 62 vCPU-minutes."]}}